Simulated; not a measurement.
{"formula": "K2LiVCl6", "space_group": "Fm-3m", "property": "orbital make-up of the electronic states", "method": {"name": "r²SCAN+U (U = 1 eV on V), with Löwdin's projections of the states", "program": "our DFT code", "known_error": "In our tests on eleven compounds of Cr to Ni, VASP's U, which acts on other orbitals than our DFT code's, gave the d states 1 to 9 points more of the valence edge, in one made the lowest empty state another band's, and moved the d states' centre up by up to 0.4 eV and the anion's p down by up to 0.6 in the five where those were compared, while another choice of orbitals often changes a share by 10 to 60% of itself."}, "notes": ["Our DFT code projects the states on free atoms' orbitals, made orthogonal by Löwdin's method, and our own script averages over energy, so counts and shares are approximate.", "A shell's centre is the mean energy of the middle 80% of its filled states, over all its element's atoms, and its marks are the means around their 10% and 90% points. Its count includes its share of the bonds, so a formally empty shell has one too.", "Energies are from the valence-band top, and states are counted down to −17 eV. A shell may have gaps between its marks, so its centre is a mean and needn't be a level. Weight in a distant band can pull a mark far out, and the centre too.", "The U lowers the filled states of the shell that it acts on and raises the empty ones, so these figures depend on its size.", "The shares of the highest filled and the lowest empty state are means over any states that are degenerate with them. Those within 0.3 eV can differ, since a flatter band nearby can outweigh that state.", "The rest of the states lies in shells that aren't named, such as most elements' outer s, or in no orbital, as between the atoms. Most metals' empty p shells aren't projected on, so their neighbours' counts and shares take in part of that weight.", "The remaining notes are on the crystal's structure and ground state.", "In our tests on five chlorides and bromides, the gap in r²SCAN with a U was up to 1.5 eV too narrow.", "r²SCAN+U can choose the wrong magnetic order, or give one to a crystal that really has none."], "caution": "The crystal's structure or ground state is in some doubt; see the notes after the results.", "structure": {"cell": {"a": 9.841}, "sites": [["K", "8c", 0.25, 0.25, 0.25], ["Li", "4a", 0, 0, 0], ["V", "4b", 0.5, 0.5, 0.5], ["Cl", "24e", 0.2573, 0, 0]], "relaxed_in": "r²SCAN+U (U = 1 eV on V)", "starting_structure": "a calculated one from the Alexandria database"}, "values": {"filled_shells": {"K 3p": {"electrons_per_atom": 6.0, "centre_eV": -12.28, "lower_mark_eV": -12.3, "upper_mark_eV": -12.2}, "V 3d": {"electrons_per_atom": 3.4, "centre_eV": -1.88, "lower_mark_eV": -4.7, "upper_mark_eV": -0.1}, "Cl 3p": {"electrons_per_atom": 5.6, "centre_eV": -2.19, "lower_mark_eV": -3.6, "upper_mark_eV": -1.0}}, "shares_within_0.3_eV_of_the_valence_band_top_percent": {"V 3d": 66, "Cl 3p": 33, "the rest": 2}, "shares_within_0.3_eV_of_the_conduction_band_bottom_percent": {"V 3d": 85, "Cl 3p": 13, "the rest": 2}, "shares_of_the_highest_filled_state_percent": {"V 3d": 63, "Cl 3p": 36, "the rest": 1}, "shares_of_the_lowest_empty_state_percent": {"V 3d": 87, "Cl 3p": 11, "the rest": 2}}, "ground_state": {"method": "r²SCAN+U", "program": "our DFT code", "energy_above_hull_meV_per_atom": 11, "magnetic_order": "antiferromagnetic", "kind_of_order_is_decided_in_this_method": false}, "notes_on_the_results": {"notes": ["The highest energy at which K 3p holds most of the states is −12.21 eV, and the next band begins 7.40 eV above that.", "The remaining notes are on the crystal's structure and ground state.", "The crystal lies 11 meV per atom above another structure of this formula, one built by analogy with a form of Rb₂LiVCl₆, in space group C2/m.", "The magnetic order is undecided, since the lowest states are too close to rank with confidence.", "The gap depends on the order: in r²SCAN+U and on the same k-points, another state, with a net moment of 2.0 μB per formula unit, has a gap that is 0.18 eV narrower.", "The electrons with a U may settle in several states, and this is the lowest that a search found in this cell."]}, "run_times": {"this_property": ["Our DFT code, r²SCAN+U single point with density of states (20 atoms, 5×5×5 k-mesh, 10×10×10 k-mesh for the density of states, spin-polarised): 2.1 min on 16 vCPUs (Intel Xeon)."]}}